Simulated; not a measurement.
{"formula": "K2Cd2TeO6", "space_group": "C2/m", "property": "orbital make-up of the electronic states", "method": {"name": "r²SCAN, with Löwdin's projections of the states", "program": "our DFT code", "known_error": "In our tests on 61 crystals, our DFT code and VASP agreed within 0.05 eV on a centre and 1 point on a share nine times in ten, but another choice of orbitals often changes a share by 10 to 60% of itself, and typically moves a centre by 0.1 eV, or by 0.3 for an early metal's d and 0.7 for a metal's p."}, "notes": ["Our DFT code projects the states on free atoms' orbitals, made orthogonal by Löwdin's method, and our own script averages over energy, so counts and shares are approximate.", "A shell's centre is the mean energy of the middle 80% of its filled states, over all its element's atoms, and its marks are the means around their 10% and 90% points. Its count includes its share of the bonds, so a formally empty shell has one too.", "What a shell has below the lowest energy that is counted, as in the 2s bands of N, O and F, is left out, so its count can be short.", "In our tests against measurement (in arXiv:1505.05245 and arXiv:2007.11150), r²SCAN put the d states of Zn and Cd 1.6 to 3.2 eV too high.", "Energies are from the valence-band top, and states are counted down to −12 eV, or −17 for K 3p, Cd 4d and Te 5s. A shell may have gaps between its marks, so its centre is a mean and needn't be a level. Weight in a distant band can pull a mark far out, and the centre too.", "The shares of the highest filled and the lowest empty state are means over any states that are degenerate with them. Those within 0.3 eV can differ, since a flatter band nearby can outweigh that state.", "These states are calculated without spin–orbit coupling, which would split Te 5p.", "The remaining notes are on the crystal's structure and ground state.", "The gap of an oxide of Zn, Cd, In or tetravalent Sn in r²SCAN is often half the real one."], "caution": "Some of these results are doubtful; see the notes after them.", "values": {"filled_shells": {"K 3p": {"electrons_per_atom": 6.0, "centre_eV": -12.3, "lower_mark_eV": -12.7, "upper_mark_eV": -12.1}, "Cd 4d": {"electrons_per_atom": 9.9, "centre_eV": -6.5, "lower_mark_eV": -6.9, "upper_mark_eV": -5.0}, "Te 5s": {"electrons_per_atom": 0.7, "centre_eV": -9.09, "lower_mark_eV": -9.2, "upper_mark_eV": -8.7}, "Te 5p": {"electrons_per_atom": 1.3, "centre_eV": -4.74, "lower_mark_eV": -6.7, "upper_mark_eV": -4.0}, "O 2p": {"electrons_per_atom": 5.1, "centre_eV": -2.13, "lower_mark_eV": -5.3, "upper_mark_eV": -0.3}}, "shares_within_0.3_eV_of_the_valence_band_top_percent": {"O 2p": 91, "Cd 4d": 7, "the rest": 2}, "shares_within_0.3_eV_of_the_conduction_band_bottom_percent": {"O 2p": 20, "Te 5s": 7, "the rest": 72}, "shares_of_the_highest_filled_state_percent": {"O 2p": 93, "Cd 4d": 7, "the rest": 1}, "shares_of_the_lowest_empty_state_percent": {"O 2p": 16, "Te 5s": 6, "the rest": 77}}, "structure": {"cell": {"a": 5.785, "b": 9.704, "c": 6.517, "beta": 109.08}, "sites": [["K", "4g", 0, 0.1797, 0], ["Cd", "4h", 0, 0.3366, 0.5], ["Te", "2c", 0, 0, 0.5], ["O", "4i", 0.2142, 0, 0.3221], ["O", "8j", 0.2044, 0.1444, 0.6796]], "relaxed_in": "r²SCAN", "starting_structure": "a calculated one from the Alexandria database"}, "ground_state": {"method": "r²SCAN", "program": "our DFT code", "energy_above_hull_meV_per_atom": 0, "magnetic_order": "none"}, "notes_on_the_results": {"notes": ["The highest energy at which K 3p holds most of the states is −11.96 eV, and the next band begins 2.65 eV above that.", "The rest of the states lies in shells that aren't named, such as most elements' outer s, or in no orbital, as between the atoms. At the conduction-band bottom it is so large that the named shells are a poor description. Most metals' empty p shells aren't projected on, so their neighbours' counts and shares take in part of that weight."]}, "run_times": {"this_property": ["Our DFT code, r²SCAN single point with density of states (11 atoms, 144 k-points, 1,296-point k-mesh for the density of states): 48 s on 16 vCPUs (Intel Xeon)."]}}